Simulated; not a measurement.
{"material": "amorphous SiO₂/largely crystalline HfO₂ with an oxide layer of 75% Y and 25% P", "family": "dipole layers between amorphous silica and largely crystalline hafnia", "design": {"dopant": "P", "codopant": "Y", "share": 75}, "added_cations_1e14_per_cm2": {"P": 1.81, "Y": 5.44}, "method": "Learned potentials made this structure. NEP89 quenched the two films, and PET-MAD relaxed them, and then, with every mass set to 25 u, melted the middle of the stack at 5000 K, held it at 3200 K for 4.5 ps, cooled it to 1400 K in 9 ps and then to 100 K, and relaxed it. r²SCAN at 500 eV (PAW, Γ point, dipole correction) then relaxed it for up to 12 steps, towards 0.12 eV/Å. Atoms tagged 0 stayed where the potentials put them, and those tagged 2 moved as one body. The undoped stacks' and crystalline oxides' values were calculated beforehand in the DFT code, with the same PAW files. A threshold shift is the vacuum step of a blank, which is the same stack with a layer of HfO₂, less this stack's. In trials with P alone, no chain of bonds joined the silica to the hafnia in 3 of 16 cells. The shift of such a cell is that of two separate faces with the oxide between them, and not of a bonded gate stack.", "check_against_measurements": "This method missed its check: for six elements, differences between mean shifts were 0.32 V off, where 0.25 was allowed and predicting no change gives 0.44. That supports a large change's direction, and not its size. The other quantities are unchecked. No measured shift was compared for P. Measured with Y alone, in other stacks: −0.14 V for 0.1 nm of its oxide, and −0.22 V for 0.7 nm (Zheng et al., IEEE Transactions on Electron Devices, 2022).", "limits": "There is no silicon channel, gate metal or fixed charge, and the layer was put at the interface by hand. The potentials have no explicit long-range electrostatics. PET-MAD's energies favour large dipoles more than r²SCAN's do, so it probably exaggerates differences between layers. The slab's free faces can set its gap. The melt's height is fixed by an assumed volume for each oxide, which the added thickness mostly repeats.", "note": "This is one small glass. Its step scatters from glass to glass by 0.6 to 1.2 V, depending on the layer, so only the mean of many is a prediction. A state's shares are as the DFT code divides it among the atoms, and another division would give other shares.", "zero_of_the_shifts": "The blank only adds HfO₂ to HfO₂, which should shift nothing, yet its vacuum step lies 0.26 ± 0.05 V from that of the stack with no layer, for an unknown cause. So the zero of these shifts is unsure by about that much, and those from the blank were mostly more negative than the measured ones.", "threshold_shift_of_all_cells_V": {"mean": -0.339, "standard_error": 0.076, "cells": 128, "mean_from_the_stack_with_no_layer": -0.074}, "r2SCAN": {"vacuum_step_hafnia_less_silica_eV": -0.912, "slab_gap_eV": 4.134, "highest_filled_state_shares": {"O": 0.96, "Si": 0.0, "Hf": 0.03, "Y": 0.01, "P": 0.01}, "lowest_empty_state_shares": {"O": 0.39, "Si": 0.0, "Hf": 0.6, "Y": 0.0, "P": 0.0}, "threshold_shift_V": -0.383, "largest_force_left_eV_per_angstrom": 0.258, "dopants": {"P": {"effective_coordination_number": 3.93, "oxygen_bond_angstrom": 1.535, "share_of_its_oxygens_on_Si": 0.12, "share_of_its_oxygens_on_Hf": 0.25}, "Y": {"effective_coordination_number": 5.46, "oxygen_bond_angstrom": 2.272, "share_of_its_oxygens_on_Si": 0.23, "share_of_its_oxygens_on_Hf": 0.67}}, "Si_O_Si_bridges": 45, "oxygens_on_one_Si": 6, "O_O_bonds": 0}, "structure_from_the_learned_potentials": {"cell_angstrom": [10.5, 10.5, 29.0], "elements": "O O Si O O O O Si O O O Si O O O Si O Si Si O O O O O O O Si O Si Si O O O Si O O Si O Si O Si O O O O Si O O Si O Si O O O O Si O O Si O O Si Si O O Si Si O Si Si O O O O Hf O O O O O O O O O Hf Hf O Hf Hf O O Hf O Hf O O O Hf O Hf Hf O O O O O O Hf Hf O O O Hf Hf O O Hf O Hf O O Hf O O O Hf O O O O Hf Hf O Hf O O O Hf O O O O Hf Hf O O Y O O Y Y O O Y Y O O O O P Y O P O O O", "tags": "1000100110000110010010110010011010101111100110011111001110000100111100112212111222122212111221121121212122212211121212112222122111122211211121211111111111111111111111", "positions_angstrom": [[6.35, 9.158, 9.731], [10.329, 9.98, 5.3], [3.38, 1.358, 6.003], [6.757, 5.049, 8.197], [0.628, 9.431, 9.886], [6.169, 8.656, 5.5], [4.841, 9.188, 7.682], [3.4, 8.8, 11.532], [4.903, 4.935, 12.484], [3.032, 5.545, 5.075], [8.821, 7.913, 5.376], [7.364, 7.682, 6.043], [7.902, 3.769, 6.228], [8.095, 7.205, 10.109], [2.797, 2.633, 10.041], [0.332, 0.782, 6.118], [10.494, 8.426, 7.408], [3.979, 2.18, 9.039], [10.331, 9.633, 8.498], [9.469, 2.91, 8.224], [9.322, 4.856, 10.331], [4.723, 3.605, 8.824], [5.34, 5.977, 10.165], [4.912, 0.896, 9.525], [10.488, 4.592, 6.52], [1.016, 7.548, 5.109], [10.173, 3.685, 9.532], [3.54, 8.05, 5.737], [9.413, 3.357, 6.664], [5.11, 6.402, 11.745], [1.601, 3.516, 12.553], [0.295, 0.471, 7.722], [0.271, 2.55, 10.526], [10.304, 8.426, 5.778], [3.737, 7.259, 11.84], [1.853, 0.997, 5.683], [0.415, 8.885, 11.396], [8.471, 5.927, 12.517], [3.727, 1.013, 12.843], [6.998, 3.639, 13.311], [1.744, 2.529, 11.299], [9.912, 2.078, 5.796], [6.963, 6.157, 5.74], [6.401, 3.682, 10.742], [0.898, 4.613, 8.988], [3.625, 4.202, 5.841], [1.872, 6.428, 7.24], [1.874, 8.876, 12.029], [7.661, 8.428, 9.122], [3.692, 9.151, 9.995], [5.831, 4.588, 9.472], [2.362, 1.15, 11.96], [3.558, 1.579, 7.61], [3.666, 2.724, 5.152], [4.858, 2.185, 12.472], [4.952, 9.784, 9.19], [4.2, 9.904, 12.485], [4.324, 0.111, 5.536], [2.386, 6.914, 5.757], [5.187, 4.408, 6.209], [7.48, 7.823, 7.643], [9.072, 6.307, 11.038], [4.714, 9.126, 6.081], [2.556, 3.998, 7.065], [10.269, 7.383, 11.392], [7.952, 4.947, 13.734], [5.733, 3.554, 12.243], [3.461, 0.866, 14.402], [6.7, 4.818, 6.586], [1.29, 4.928, 7.476], [2.311, 2.68, 16.207], [8.78, 9.604, 9.0], [6.432, 5.496, 23.861], [1.182, 8.25, 22.1], [6.278, 6.138, 16.703], [1.174, 5.522, 21.909], [4.371, 2.04, 18.649], [2.74, 9.871, 16.69], [1.132, 4.385, 18.205], [4.686, 8.252, 22.088], [4.684, 0.277, 21.903], [6.432, 0.246, 23.856], [10.091, 2.381, 16.492], [2.93, 5.497, 23.855], [9.935, 9.37, 22.398], [8.18, 1.533, 23.493], [3.048, 4.343, 20.109], [8.181, 6.782, 23.49], [0.963, 10.415, 19.585], [4.623, 4.527, 17.908], [7.545, 7.762, 16.488], [4.682, 1.534, 23.487], [4.681, 3.0, 22.098], [4.897, 0.42, 19.818], [6.367, 4.271, 20.277], [9.932, 7.934, 23.925], [6.042, 9.523, 14.954], [8.165, 0.214, 19.838], [6.43, 7.937, 23.912], [4.727, 5.455, 19.76], [4.682, 6.787, 23.482], [6.676, 1.341, 16.829], [6.43, 2.687, 23.922], [6.435, 9.633, 20.359], [1.178, 2.998, 22.097], [9.929, 5.493, 23.861], [8.188, 8.247, 22.1], [8.212, 5.265, 19.737], [9.927, 4.116, 22.39], [9.928, 2.685, 23.918], [8.044, 9.787, 18.068], [1.603, 1.728, 18.541], [10.19, 2.98, 18.53], [2.928, 4.118, 22.39], [9.813, 9.442, 20.29], [2.935, 7.936, 23.911], [6.435, 9.505, 16.916], [9.935, 0.244, 23.869], [3.235, 8.411, 18.16], [6.605, 6.207, 18.672], [2.929, 2.686, 23.917], [2.935, 9.369, 22.386], [8.187, 0.271, 21.912], [4.683, 5.522, 21.905], [6.705, 4.078, 16.429], [1.18, 1.533, 23.489], [2.936, 0.245, 23.854], [6.679, 1.577, 19.617], [2.356, 7.692, 14.791], [4.928, 9.709, 18.219], [1.393, 0.836, 16.442], [6.432, 4.118, 22.392], [8.178, 2.993, 22.098], [1.179, 6.784, 23.489], [9.813, 1.43, 19.72], [0.201, 10.307, 17.649], [8.179, 5.521, 21.908], [2.865, 3.335, 18.043], [8.258, 3.656, 18.431], [2.998, 9.964, 20.026], [1.177, 0.275, 21.908], [9.525, 6.613, 19.073], [6.438, 9.369, 22.387], [6.227, 2.905, 18.076], [2.337, 6.797, 17.154], [1.554, 5.392, 15.247], [8.058, 2.461, 15.471], [9.177, 4.212, 14.467], [0.645, 0.335, 14.557], [3.828, 9.248, 14.841], [7.387, 8.054, 14.047], [9.102, 9.348, 14.522], [0.168, 7.33, 16.017], [0.85, 3.572, 14.592], [1.195, 6.092, 19.625], [3.566, 7.039, 19.587], [10.077, 9.965, 12.338], [9.965, 4.283, 20.265], [7.107, 5.96, 14.688], [9.822, 10.49, 13.827], [9.67, 8.304, 17.677], [1.289, 8.391, 18.908], [1.59, 6.82, 15.779], [6.182, 7.369, 12.419], [4.898, 7.685, 16.679], [8.983, 1.254, 13.775]]}, "structure_after_r2SCAN": {"cell_angstrom": [10.5, 10.5, 29.0], "elements": "O O Si O O O O Si O O O Si O O O Si O Si Si O O O O O O O Si O Si Si O O O Si O O Si O Si O Si O O O O Si O O Si O Si O O O O Si O O Si O O Si Si O O Si Si O Si Si O O O O Hf O O O O O O O O O Hf Hf O Hf Hf O O Hf O Hf O O O Hf O Hf Hf O O O O O O Hf Hf O O O Hf Hf O O Hf O Hf O O Hf O O O Hf O O O O Hf Hf O Hf O O O Hf O O O O Hf Hf O O Y O O Y Y O O Y Y O O O O P Y O P O O O", "tags": "1000100110000110010010110010011010101111100110011111001110000100111100112212111222122212111221121121212122212211121212112222122111122211211121211111111111111111111111", "positions_angstrom": [[6.351, 9.103, 9.747], [10.329, 9.98, 5.3], [3.38, 1.358, 6.003], [6.757, 5.049, 8.197], [0.571, 9.38, 9.904], [6.169, 8.656, 5.5], [4.841, 9.188, 7.682], [3.432, 8.618, 11.396], [4.972, 4.705, 12.481], [3.032, 5.545, 5.075], [8.821, 7.913, 5.376], [7.364, 7.682, 6.043], [7.902, 3.769, 6.228], [8.192, 7.237, 10.09], [2.83, 2.54, 9.984], [0.332, 0.782, 6.118], [10.494, 8.426, 7.408], [4.036, 2.146, 9.021], [10.331, 9.633, 8.498], [9.469, 2.91, 8.224], [9.277, 4.733, 10.225], [4.723, 3.605, 8.824], [5.557, 5.888, 10.287], [4.942, 0.848, 9.508], [10.488, 4.592, 6.52], [1.016, 7.548, 5.109], [10.223, 3.601, 9.513], [3.54, 8.05, 5.737], [9.413, 3.357, 6.664], [5.132, 6.223, 11.845], [1.768, 3.389, 12.442], [0.295, 0.471, 7.722], [0.325, 2.45, 10.482], [10.304, 8.426, 5.778], [3.753, 7.07, 11.684], [1.853, 0.997, 5.683], [0.469, 8.632, 11.339], [8.527, 5.863, 12.357], [3.82, 0.773, 12.724], [7.192, 3.425, 13.108], [1.816, 2.383, 11.233], [9.912, 2.078, 5.796], [6.963, 6.157, 5.74], [6.433, 3.488, 10.654], [0.924, 4.572, 8.987], [3.625, 4.202, 5.841], [1.872, 6.428, 7.24], [1.931, 8.75, 11.924], [7.682, 8.439, 9.11], [3.665, 9.044, 9.872], [5.89, 4.517, 9.482], [2.44, 0.994, 11.882], [3.558, 1.579, 7.61], [3.666, 2.724, 5.152], [4.945, 1.976, 12.429], [4.962, 9.738, 9.19], [4.332, 9.715, 12.26], [4.324, 0.111, 5.536], [2.386, 6.914, 5.757], [5.187, 4.408, 6.209], [7.48, 7.823, 7.643], [9.154, 6.203, 10.881], [4.714, 9.126, 6.081], [2.556, 3.998, 7.065], [10.496, 7.085, 11.146], [8.193, 4.693, 13.496], [5.826, 3.344, 12.178], [3.591, 0.443, 14.267], [6.7, 4.818, 6.586], [1.29, 4.928, 7.476], [2.813, 2.411, 15.866], [8.76, 9.643, 8.944], [6.949, 5.056, 23.465], [1.699, 7.81, 21.704], [6.575, 5.83, 16.437], [1.69, 5.082, 21.513], [4.884, 1.634, 18.298], [3.336, 9.501, 16.374], [1.652, 4.042, 17.84], [5.203, 7.812, 21.692], [5.201, -0.164, 21.508], [6.949, -0.194, 23.46], [10.556, 2.163, 16.152], [3.446, 5.057, 23.459], [10.452, 8.93, 22.002], [8.697, 1.093, 23.097], [3.562, 3.901, 19.775], [8.698, 6.342, 23.094], [1.477, 10.023, 19.159], [5.068, 4.184, 17.601], [7.807, 7.492, 16.204], [5.199, 1.094, 23.091], [5.198, 2.56, 21.702], [5.43, -0.038, 19.41], [6.853, 3.807, 19.839], [10.449, 7.494, 23.529], [6.475, 9.288, 14.662], [8.704, -0.167, 19.481], [6.947, 7.497, 23.516], [5.193, 5.111, 19.431], [5.198, 6.346, 23.086], [7.197, 1.072, 16.543], [6.946, 2.247, 23.526], [6.971, 9.196, 19.964], [1.695, 2.557, 21.701], [10.446, 5.052, 23.465], [8.705, 7.806, 21.704], [8.712, 4.914, 19.335], [10.444, 3.676, 21.994], [10.445, 2.245, 23.522], [8.68, 9.474, 17.705], [2.115, 1.356, 18.15], [10.717, 2.624, 18.177], [3.445, 3.678, 21.994], [10.328, 9.057, 19.913], [3.452, 7.496, 23.516], [7.075, 9.492, 16.548], [10.452, -0.196, 23.474], [3.704, 8.013, 17.735], [7.009, 5.878, 18.415], [3.446, 2.246, 23.522], [3.452, 8.929, 21.991], [8.704, -0.169, 21.516], [5.2, 5.082, 21.509], [7.09, 3.768, 16.192], [1.697, 1.093, 23.094], [3.453, -0.195, 23.458], [7.187, 1.151, 19.252], [2.564, 7.605, 14.417], [5.542, 9.259, 17.778], [2.055, 0.473, 15.994], [6.949, 3.678, 21.996], [8.695, 2.553, 21.702], [1.696, 6.344, 23.093], [10.338, 1.047, 19.32], [0.81, 9.926, 17.181], [8.696, 5.081, 21.513], [3.366, 2.953, 17.739], [8.778, 3.311, 18.038], [3.543, 9.561, 19.584], [1.694, -0.165, 21.513], [9.987, 6.23, 18.599], [6.955, 8.929, 21.991], [6.685, 2.638, 17.878], [2.419, 6.637, 16.753], [2.148, 5.2, 14.762], [8.511, 2.289, 15.284], [9.493, 3.986, 14.099], [0.918, 0.017, 14.282], [4.373, 8.742, 14.492], [7.815, 7.744, 13.916], [9.279, 9.277, 14.832], [0.354, 6.873, 15.378], [1.208, 3.401, 14.492], [1.647, 5.758, 19.246], [3.94, 6.596, 19.171], [9.973, 9.322, 12.474], [10.461, 3.925, 19.877], [7.415, 5.66, 14.517], [9.993, 10.198, 13.85], [10.199, 7.967, 17.206], [1.758, 8.046, 18.604], [1.863, 6.589, 15.298], [6.005, 7.212, 12.749], [5.017, 7.078, 16.249], [9.206, 0.962, 13.592]]}, "run_times": ["melt and quench of 2 cells with the learned potential PET-MAD, 64 runs (166 atoms): 2,109 to 5,119 s each on 4 vCPUs (AMD EPYC, Intel Xeon).", "r²SCAN relaxation, 128 runs (166 atoms): 110 to 1,414 s each on 16 vCPUs (AMD EPYC, Intel Xeon).", "HSE06 single point, 4 runs (166 atoms): 738 to 1,141 s each on 16 vCPUs (Intel Xeon)."]}